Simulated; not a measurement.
{"formula": "Mo3Mn3B8", "space_group": "Pmm2", "property": "magnetic moments under pressure", "method": {"name": "r²SCAN, from cells of slightly less and more volume with the shape and atoms relaxed, at 0 K", "program": "dft", "known_error": "In our tests of r²SCAN on three strongly magnetic metals, the net moment's fall with pressure was within 12% of the measured one in two of them, but three times too small in YFe₂, and in 29 crystals whose d ln m/d ln V was 1 or more, another meta-GGA found no magnetic order in half, and typically differed by a factor of two in the rest."}, "notes": ["The remaining notes are on the crystal's structure and ground state.", "r²SCAN can give a metal moments that are too large, or that the real one lacks, and can choose the wrong order."], "caution": "The crystal's structure or ground state is in some doubt; see the notes after the results.", "structure": {"cell": {"a": 3.027, "b": 3.113, "c": 13.175}, "sites": [["Mo", "1a", 0, 0, 0], ["Mo", "1b", 0, 0.5, 0.3168], ["Mo", "1c", 0.5, 0, 0.8072], ["Mn", "1a", 0, 0, 0.6225], ["Mn", "1d", 0.5, 0.5, 0.135], ["Mn", "1d", 0.5, 0.5, 0.4993], ["B", "1a", 0, 0, 0.1752], ["B", "1a", 0, 0, 0.4592], ["B", "1b", 0, 0.5, 0.7364], ["B", "1b", 0, 0.5, 0.8748], ["B", "1c", 0.5, 0, 0.2479], ["B", "1c", 0.5, 0, 0.3868], ["B", "1d", 0.5, 0.5, 0.6645], ["B", "1d", 0.5, 0.5, 0.9504]], "relaxed_in": "r²SCAN", "starting_structure": "a calculated one from the Materials Project"}, "values": {"log_moment_slope_with_log_volume": 1.85, "hydrostatic_bulk_modulus_GPa": 265}, "ground_state": {"method": "r²SCAN", "program": "dft", "energy_above_hull_meV_per_atom": 26, "magnetic_order": "antiferromagnetic", "kind_of_order_is_decided_in_this_method": false}, "notes_on_the_results": {"notes": ["With 2% less and more volume (steps of 0.02 in ln V), and the shape and atoms relaxed, in the same magnetic order, the pressure changes by +5.56 and −5.04 GPa, which is a bulk modulus of 265 GPa. Each 1% of volume changes a by 0.29%, b by 0.39% and c by 0.32%.", "The integral of the spin density's size, which is 0.63 μB per atom, changes by −3.67% when squeezed and by +3.72% when stretched, so d ln m/d ln V is 1.85.", "The remaining notes are on the crystal's structure and ground state.", "The magnetic order is undecided, since the lowest states are too close to rank with confidence."]}, "run_times": {"this_property": ["r²SCAN relaxation in a fixed cell, 6 runs (28 atoms, 364 k-points, spin-polarised): from 64 s (2 steps) to 1.9 min (4 steps) on 16 vCPUs, summing to 8.6 min."]}}